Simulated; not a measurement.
{"formula": "Sr6YAl(BO3)6", "space_group": "R-3", "property": "point defect", "of": {"defect": "F on O's site", "site": ["O", "18f", 0.0088, 0.2633, 0.195]}, "method": {"name": "HSE06 supercell at one k-point, with the atoms held where r²SCAN left them after a search in PBEsol, and corrected for its size", "program": "VASP 6.6.1, with our DFT code for the band gap and the permittivities, and pydefect 0.10.1 for the correction"}, "notes": ["A charge more negative than −1 would be unusual for this defect, and isn't counted. Its last electrons may be trapped on the host's atoms beside it.", "Only the nearest neighbours are listed, so longer bonds may be left out.", "The remaining notes are on the crystal's structure and ground state.", "The gap in r²SCAN is typically 20 to 30% too narrow, by our tests."], "caution": "Some of these results are doubtful; see the notes after them.", "structure": {"cell": {"a": 12.164, "c": 9.089}, "sites": [["Sr", "18f", 0.042, 0.4725, 0.3045], ["Y", "3a", 0, 0, 0], ["Al", "3b", 0, 0, 0.5], ["B", "18f", 0.0573, 0.1901, 0.244], ["O", "18f", 0.0088, 0.2633, 0.195], ["O", "18f", 0.0312, 0.8701, 0.151], ["O", "18f", 0.0413, 0.1494, 0.3884]], "relaxed_in": "r²SCAN", "starting_structure": "a calculated one from the Materials Cloud three-dimensional crystals database, as copied in the data set Massive Atomic Diversity"}, "values": {"host_band_gap_eV": 6.82, "stable_charges": [1, -1], "further_charges_may_be_stable": true, "transition_levels": [{"charges": "+1/-1", "above_valence_band_eV": 5.23, "below_conduction_band_eV": 1.59}]}, "ground_state": {"method": "r²SCAN", "program": "our DFT code", "energy_above_hull_meV_per_atom": 0, "magnetic_order": "none"}, "notes_on_the_results": {"notes": ["Charges from +1 to −3 were calculated, in a supercell of 128 atoms whose images lie 12.2 Å apart. There, at one mean-value k-point, away from Γ, VASP relaxed 19 defect structures with PBEsol, and then, with r²SCAN, the best at each charge that the defect held. A relaxation stops, often at its first step in the second functional, once it is predicted to gain under 4 meV more in the first or 8 meV in the second, and that gain is counted. One that runs out of steps may have up to 50 meV left. The size correction (after Kumagai and Oba) uses a static permittivity of 10.1 to 10.4 by axis. Of three sites it is on the one that is lowest at a charge of +1, by 0.28 and 0.29 eV in PBEsol. Its other charges were started only there, and on another site its levels may differ.", "VASP then ran HSE06 on five of the defect's structures and on the perfect cell, with the atoms held. Those are the states that were stable in r²SCAN or might become so, and the hybrid hasn't tested any other charge. The valence-band top is the perfect cell's highest level, moved by r²SCAN's step from its k-point to the true top, and the gap of 6.8 eV is HSE06's by our DFT code.", "The study in r²SCAN has these doubts. At a charge of −3, but for the move of the conduction-band bottom to HSE06's, electrons are bound hardly more deeply than in the perfect crystal, if at all, and may lie on the host. So that charge isn't counted. Whether a charge more negative than −1 is stable isn't known, since that turns on an energy that this method can't give. The hybrid ran only on its structures, so a level beside a charge of −3 isn't settled here either.", "As the Fermi level rises through the gap, the defect's charge seems to go from +1 to −1, then −3. (+1/−1) lies 5.23 eV above the valence-band top and 1.59 eV below the conduction-band bottom. It takes more than one electron at once (negative U), and there the charge 0 lies 0.10 eV higher. (−1/−3) isn't settled, and came out 6.30 eV above the valence-band top and 0.52 eV below the conduction-band bottom. It takes more than one electron at once (negative U), and there the charge −2 lies 0.32 eV higher.", "Counting from the valence-band top, the study from r²SCAN's energies, in the same gap, has (+1/−1) at 5.18 eV; (−1/−3) at 6.29 eV. Not all of that study's levels are settled.", "At a charge of +1, it has 1 B at 1.46 Å, where O had 1 B at 1.37 Å. At a charge of −1, it has 1 B at 2.19 Å, 3 Sr at 2.38 to 2.49 Å and 2 O at 2.64 Å, where O had 1 B at 1.37 Å, 1 O at 2.39 Å and 1 Sr at 2.57 Å, and lies 0.5 Å off the site, and one B atom has moved 0.8 Å off its site. At a charge of −3, it has 1 B at 2.22 Å, 3 Sr at 2.31 to 2.51 Å and 1 O at 2.65 Å, where O had 1 B at 1.37 Å and 1 Sr at 2.57 Å, and lies 0.7 Å off the site.", "HSE06 often makes so wide a gap too narrow, by a few tenths of an eV or, in the widest, by over 2 eV, so levels may lie further from one edge or both than is given, and one just inside the true gap may be missed."], "on_the_method": {"known_error": "Twenty donors' levels were 0.13 eV from measured ones on average, but the eight deeper than 0.1 eV were 0.3 off and the worst 1.2."}}, "run_times": {"this_property": ["Our DFT code, r²SCAN single point (32 atoms, 3×3×3 k-mesh): 13 s on 4 vCPUs (AMD EPYC).", "Our DFT code, HSE06 single point with band energies (32 atoms, 3×3×3 k-mesh, bands at 1 k-point): 1.7 min on 16 vCPUs (Intel Xeon).", "Our DFT code, r²SCAN single point with band energies (32 atoms, 4×4×4 k-mesh, bands at 4 k-points): 12 s on 16 vCPUs (Intel Xeon).", "Our DFT code, r²SCAN DFPT Γ-point phonons, permittivity and Born charges with their ground state (32 atoms, 3×3×3 k-mesh, further k-points of its own for the field's response): 59 s on 16 vCPUs (AMD EPYC).", "pydefect, finite-size charge corrections, 24 runs: 2 to 4 s each on 4 vCPUs, summing to 56 s.", "Its runs, timed or not, include those on the perfect crystal, and the semilocal search for the defect's structures."]}}